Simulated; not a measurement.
{"formula": "YTaCo2", "space_group": "P4/mmm", "property": "orbital make-up of the electronic states", "method": {"name": "r²SCAN, with Löwdin's projections of the states", "program": "our DFT code", "known_error": "In our tests on 61 crystals, our DFT code and VASP agreed within 0.05 eV on a centre and 1 point on a share nine times in ten, but another choice of orbitals often changes a share by 10 to 60% of itself, and typically moves a centre by 0.1 eV, or by 0.3 for an early metal's d and 0.7 for a metal's p."}, "notes": ["Our DFT code projects the states on free atoms' orbitals, made orthogonal by Löwdin's method, and our own script averages over energy, so counts and shares are approximate.", "A shell's centre is the mean energy of the middle 80% of its filled states, over all its element's atoms, and its marks are the means around their 10% and 90% points. Its count includes its share of the bonds, so a formally empty shell has one too.", "Energies are from the Fermi level, and states are counted down to −12 eV, or −17 for Y 4d and Ta 5d. A shell may have gaps between its marks, so its centre is a mean and needn't be a level. Weight in a distant band can pull a mark far out, and the centre too.", "Densities of states are of both spins, and are converged to about 5%, except beside narrow peaks and in dips. Those at the Fermi level are averaged over about 0.1 eV, so beside a steep edge they take in its tail.", "The rest of the states lies in shells that aren't named, such as most elements' outer s, or in no orbital, as between the atoms. Most metals' empty p shells aren't projected on, so their neighbours' counts and shares take in part of that weight.", "The d shell of Y is wide enough to take in part of the neighbours' states, so its weight in the filled states and at the Fermi level can be too high.", "These states are calculated without spin–orbit coupling, which would split Ta 5d.", "The remaining notes are on the crystal's structure and ground state.", "r²SCAN puts the magnetic metals Cr, Fe and Co too low in energy beside many of their compounds, so one that has been made can seem unstable, most of all where that element is among its competing phases.", "r²SCAN can give a metal moments that are too large, or that the real one lacks, and can choose the wrong order."], "values": {"filled_shells": {"Y 4d": {"electrons_per_atom": 2.4, "centre_eV": -2.11, "lower_mark_eV": -4.3, "upper_mark_eV": -0.5}, "Ta 5d": {"electrons_per_atom": 4.1, "centre_eV": -2.94, "lower_mark_eV": -4.8, "upper_mark_eV": -1.0}, "Co 3d": {"electrons_per_atom": 7.7, "centre_eV": -2.57, "lower_mark_eV": -4.1, "upper_mark_eV": -1.4}}, "states_at_the_fermi_level_per_eV_per_atom": 0.47, "mean_states_per_eV_per_atom_in_ranges_from_the_fermi_level": {"−1.5 to 0 eV": 0.63, "−0.3 to 0 eV": 0.42, "0 to 0.3 eV": 0.58, "0 to 1.5 eV": 0.94}, "shares_at_the_fermi_level_percent": {"Ta 5d": 34, "Y 4d": 24, "Co 3d": 22, "the rest": 20}, "states_at_the_fermi_level_per_eV_per_atom_of_its_element": {"Y 4d": 0.45, "Ta 5d": 0.64, "Co 3d": 0.21}}, "structure": {"cell": {"a": 3.162, "c": 6.684}, "sites": [["Y", "1a", 0, 0, 0], ["Ta", "1b", 0, 0, 0.5], ["Co", "2h", 0.5, 0.5, 0.2945]], "relaxed_in": "r²SCAN", "starting_structure": "a calculated one from the Alexandria database"}, "ground_state": {"method": "r²SCAN", "program": "our DFT code", "energy_above_hull_meV_per_atom": 27, "magnetic_order": "antiferromagnetic"}, "notes_on_the_results": {"notes": ["Within 1.5 eV of the Fermi level the density of states, per eV and atom and averaged over about 0.1 eV, is highest (2.47) at the lower end of that range. Within 1.5 eV of the Fermi level it is lowest (0.39) at −0.25 eV."]}, "run_times": {"this_property": ["Our DFT code, r²SCAN single point with density of states (8 atoms, 363 k-points, 2,205-point k-mesh for the density of states, spin-polarised): 17 s on 16 vCPUs (AMD EPYC)."]}}